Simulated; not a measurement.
{"formula": "CaPdPt2Si2", "space_group": "P-3m1", "property": "relaxed structure and formation energy", "method": {"name": "r²SCAN", "program": "our DFT code", "known_error": "On alloys and other crystals with few anions or none in our tests, it missed measured formation enthalpies by 0.05 eV per atom and volumes by 1.5% on average. Its competing phases and elements may have used any of our builds. Put on one zero, their energies agreed within 0.13 meV per atom in nine of ten, but about one magnetic run in fifty ended in another state."}, "notes": ["A learned potential took the relaxation's first steps, and DFT finished it. No distortion of lower symmetry was looked for, except any that an order of spins or orbitals brings, so the crystal may be unstable against one.", "The values with spin–orbit coupling rest on a further run, with no atom moved. All the others leave it out. In our tests on six compounds, our DFT code and VASP differed by 0.01 eV per atom on average in the coupling's effect on the formation energy.", "The hull is built from a list of measured and predicted phases of these elements, in the same method. Most of those were relaxed by a learned potential and then loosely by DFT, which in a few left the potential's cell as it was.", "In our tests the cohesive energies of 22 transition metals missed by 0.4 eV per atom on average, and a compound carries its elements' errors in proportion.", "The states at the Fermi level are averaged over about 0.1 eV.", "The formation energy is relative to fcc Ca, fcc Pd (ferromagnetic in r²SCAN, unlike the real metal; the moments lower that metal by about 10 meV per Pd atom), fcc Pt and diamond Si.", "Our list of phases has no other structure of this formula, so none was compared."], "structure": {"cell": {"a": 4.161, "c": 6.968}, "sites": [["Ca", "1a", 0, 0, 0], ["Pd", "1b", 0, 0, 0.5], ["Pt", "2d", "1/3", "2/3", 0.3047], ["Si", "2d", "1/3", "2/3", 0.6841]], "relaxed_in": "r²SCAN", "before_relaxation": {"source": "a calculated one from the Alexandria database", "space_group": "P-3m1", "cell": {"a": 4.208, "c": 6.908}, "sites": [["Ca", "1a", 0, 0, 0], ["Pd", "1b", 0, 0, 0.5], ["Pt", "2d", "1/3", "2/3", 0.3019], ["Si", "2d", "1/3", "2/3", 0.6853]]}}, "values": {"formation_energy_eV_per_atom": -0.914, "energy_above_hull_meV_per_atom": 39, "cohesive_energy_eV_per_atom": 5.39, "band_gap_eV": 0.0, "states_at_fermi_level_per_eV_per_atom": 0.34, "unenhanced_sommerfeld_coefficient_mJ_per_K2_per_mol_of_atoms": 0.8, "density_g_per_cm3": 9.42, "volume_Å3_per_atom": 17.42, "magnetic_order": "none", "formation_energy_with_spin_orbit_eV_per_atom": -0.897, "band_gap_with_spin_orbit_eV": 0.0, "states_at_fermi_level_with_spin_orbit_per_eV_per_atom": 0.34, "dimensions_of_bonding": 3, "is_polar": false, "nearest_neighbours_Å": {"Pt–Si": 2.4, "Pd–Si": 2.72, "Ca–Pt": 3.21}, "neighbours": {"Ca": "6 Pt at 3.21 Å, 6 Si at 3.26 Å and 2 Pd at 3.48 Å", "Pd": "6 Si at 2.72 Å, 6 Pt at 2.76 Å and 2 Ca at 3.48 Å", "Pt": "4 Si (3 at 2.40 and 1 at 2.64 Å), 3 Pd at 2.76 Å and 3 Ca at 3.21 Å", "Si": "4 Pt (3 at 2.40 and 1 at 2.64 Å), 3 Pd at 2.72 Å and 3 Ca at 3.26 Å"}, "shortest_distances_of_other_pairs_Å": {"Si–Si": 3.51, "Pt–Pt": 3.63}, "lowest_mixture_of_other_formulas": [{"formula": "CaPt2Si2", "space_group": "P4/nmm", "share_of_atoms": 0.417, "formation_energy_eV_per_atom": -1.013, "structure_is_by_analogy": true}, {"formula": "CaPt2Si", "space_group": "Cmcm", "share_of_atoms": 0.333, "formation_energy_eV_per_atom": -1.082, "structure_is_from": "our own calculations"}, {"formula": "Pd2Si", "space_group": "P-62m", "share_of_atoms": 0.25, "formation_energy_eV_per_atom": -0.683, "structure_is_from": "the Materials Project"}], "energy_above_that_mixture_meV_per_atom": 39}, "notes_on_the_results": {"notes": ["No lower state came from starting with parallel or opposed spins."]}, "run_times": {"relaxation_and_ground_state": ["The learned potential PET-MAD, first guess at the structure, which DFT may not use (6 atoms): 11 s on 4 vCPUs (AMD EPYC).", "Our DFT code, r²SCAN single point, 10 runs: from 7 s (6 atoms, 450 k-points, light settings) to 22 s (12 atoms, 225 k-points, spin-polarised, light settings) on 4 vCPUs (AMD EPYC), summing to 1.8 min.", "Our DFT code, r²SCAN single point, 2 runs (12 atoms, spin-polarised, light settings): 13 s (250 k-points) and 19 s (288 k-points) on 16 vCPUs (AMD EPYC).", "Our DFT code, r²SCAN relaxation (6 atoms, 450 k-points, 5 steps): 16 s on 4 vCPUs (AMD EPYC).", "Our DFT code, r²SCAN relaxation (6 atoms, 972 k-points, 6 steps): 11 s on 16 vCPUs (AMD EPYC).", "Our DFT code, r²SCAN single point with band energies (6 atoms, 450 k-points, bands at 231 k-points): 25 s on 4 vCPUs (AMD EPYC).", "Our DFT code, r²SCAN single point with density of states (6 atoms, 240 k-points, 1,920-point k-mesh for the density of states): 11 s on 4 vCPUs (AMD EPYC).", "Our DFT code, r²SCAN+SOC single point with density of states (6 atoms, 240 k-points, 1,920-point k-mesh for the density of states): 19 s on 16 vCPUs (AMD EPYC).", "Together these used 28 vCPU-minutes."]}}